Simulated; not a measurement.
{"formula": "MgCdGe2P4", "space_group": "I-4", "property": "surface energy and band edges", "of": {"face": "(1 0 1)", "terminations": ["Cd, with P at 0.79 Å beneath it as cut", "P, with Mg at 0.63 Å beneath it as cut"]}, "method": {"name": "r²SCAN on a slab", "program": "dft"}, "notes": ["The cut breaks 5.7 Cd–P (2.57 Å), 2.9 Ge–P (2.33 Å) and 2.9 Mg–P (2.53 Å) bonds per nm², for the two new faces together.", "The slab's two sides differ, so its energy and stress are their means, and any pair of numbers is in the order of the terminations.", "The slab is bare and stoichiometric. A learned potential (PET-OMat) chose its cut.", "The remaining notes are on the crystal's structure and ground state.", "The gap in r²SCAN is typically 20 to 30% too narrow, by our tests."], "caution": "Some of these results are doubtful; see the notes after them.", "values": {"mean_surface_energy_J_per_m2": null, "ionisation_energy_eV": null, "electron_affinity_eV": null}, "structure": {"cell": {"a": 5.76, "c": 10.725}, "sites": [["Mg", "2a", 0, 0, 0], ["Cd", "2c", 0, 0.5, 0.25], ["Ge", "2b", 0, 0, 0.5], ["Ge", "2d", 0, 0.5, 0.75], ["P", "8g", 0.218, 0.2529, 0.6233]], "relaxed_in": "r²SCAN", "starting_structure": "a calculated one from the Open Quantum Materials Database", "slab": {"atoms": 32, "thickness_A": 20.3, "surface_cell": {"a": 5.76, "b": 6.73, "gamma": 115.3}}}, "ground_state": {"method": "r²SCAN", "program": "dft", "energy_above_hull_meV_per_atom": 0, "magnetic_order": "none"}, "notes_on_the_results": {"notes": ["As cut, the slab has an electric field inside, from a polar cut or from charge that passes between its sides, and it wasn't relaxed. Another termination of this face needn't have one. Such a field tilts a slab's levels, and makes its energy depend on its thickness. So its figures are unreliable, and none is given as a value."], "on_the_method": {"known_error": "None applies, since it gives no value."}}, "run_times": {"this_property": ["The learned potential PET-OMat, first guess at the structure, which DFT may not use (8 atoms): 9 s on 4 vCPUs (Intel Xeon).", "The learned potential PET-OMat, screening and relaxations of candidate slabs, 3 runs (at most 128 atoms): from 72 s (1 face) to 6.4 min (14 faces) on 16 vCPUs (AMD EPYC), summing to 9.1 min.", "r²SCAN single point, 25 runs: from 14 s (16 atoms, 105 k-points) to 3.6 min (64 atoms, 54 k-points, cell with vacuum) on 16 vCPUs (AMD EPYC), summing to 21 min.", "r²SCAN single point, 10 runs: from 10 s (8 atoms, 60 k-points) to 44 s (16 atoms, 105 k-points) on 4 vCPUs, summing to 3.8 min.", "r²SCAN relaxation in a fixed cell, 7 runs (cell with vacuum): from 16 s (24 atoms, 9 k-points, 6 steps) to 2.0 min (64 atoms, 12 k-points, 7 steps) on 16 vCPUs (AMD EPYC), summing to 6.1 min.", "r²SCAN relaxation in a fixed cell (48 atoms, 6 k-points, cell with vacuum, 7 steps): 2.8 min on 4 vCPUs (Intel Xeon 6975P-C).", "r²SCAN single point with band energies, 4 runs (cell with vacuum): from 44 s (40 atoms, 9 k-points, bands at 20 k-points) to 2.4 min (64 atoms, 15 k-points, bands at 22 k-points) on 16 vCPUs (AMD EPYC), summing to 6.8 min.", "r²SCAN single point with band energies (8 atoms, 4×4×4 k-mesh, bands at 1 k-point): 6 s on 4 vCPUs (AMD EPYC).", "HSE06 single point with band energies (8 atoms, 4×4×4 k-mesh, bands at 2 k-points): 26 s on 16 vCPUs (Intel Xeon).", "HSE06 single point, 4 runs (cell with vacuum): from 2.2 min (24 atoms, 4 k-points) to 33 min (48 atoms, 6 k-points) on 16 vCPUs (AMD EPYC), summing to 85 min.", "Together these used 35 vCPU-hours.", "These runs were for 6 cuts of its faces together."]}}